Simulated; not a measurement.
{"formula": "C6H12BO4N2Br", "space_group": "P1", "property": "orbital make-up of the electronic states", "method": {"name": "r²SCAN+rVV10, with Löwdin's projections of the states", "program": "our DFT code", "known_error": "In our tests on 61 crystals, our DFT code and VASP agreed within 0.05 eV on a centre and 1 point on a share nine times in ten, but another choice of orbitals often changes a share by 10 to 60% of itself, and typically moves a centre by 0.1 eV, or by 0.3 for an early metal's d and 0.7 for a metal's p."}, "notes": ["Our DFT code projects the states on free atoms' orbitals, made orthogonal by Löwdin's method, and our own script averages over energy, so counts and shares are approximate.", "A shell's centre is the mean energy of the middle 80% of its filled states, over all its element's atoms, and its marks are the means around their 10% and 90% points. Its count includes its share of the bonds, so a formally empty shell has one too.", "Energies are from the valence-band top, and states are counted down to −12 eV. A shell may have gaps between its marks, so its centre is a mean and needn't be a level. Weight in a distant band can pull a mark far out, and the centre too.", "The shares of the highest filled and the lowest empty state are means over any states that are degenerate with them. Those within 0.3 eV can differ, since a flatter band nearby can outweigh that state.", "The rest of the states lies in shells that aren't named, such as most elements' outer s, or in no orbital, as between the atoms.", "These states are calculated without spin–orbit coupling, which would split Br 4p.", "The remaining notes are on the crystal's structure and ground state.", "In a crystal of molecules, the gap in r²SCAN+rVV10 was typically 35 to 45% narrower than by G₀W₀ in our tests."], "caution": "Some of these results are doubtful; see the notes after them.", "values": {"filled_shells": {"C 2p": {"electrons_per_atom": 2.6, "centre_eV": -5.08, "lower_mark_eV": -9.3, "upper_mark_eV": -2.3}, "H 1s": {"electrons_per_atom": 0.6, "centre_eV": -5.57, "lower_mark_eV": -10.5, "upper_mark_eV": -2.3}, "B 2p": {"electrons_per_atom": 1.1, "centre_eV": -6.74, "lower_mark_eV": -10.0, "upper_mark_eV": -2.4}, "O 2p": {"electrons_per_atom": 4.7, "centre_eV": -4.18, "lower_mark_eV": -9.0, "upper_mark_eV": -1.1}, "N 2p": {"electrons_per_atom": 4.0, "centre_eV": -5.88, "lower_mark_eV": -10.1, "upper_mark_eV": -1.7}, "Br 4p": {"electrons_per_atom": 5.7, "centre_eV": -0.15, "lower_mark_eV": -0.6, "upper_mark_eV": 0.0}}, "shares_within_0.3_eV_of_the_valence_band_top_percent": {"Br 4p": 88, "O 2p": 4, "C 2p": 3, "N 2p": 3, "H 1s": 1, "the rest": 2}, "shares_within_0.3_eV_of_the_conduction_band_bottom_percent": {"C 2p": 53, "N 2p": 21, "O 2p": 13, "H 1s": 5, "the rest": 8}, "shares_of_the_highest_filled_state_percent": {"Br 4p": 85, "O 2p": 6, "C 2p": 4, "N 2p": 3, "H 1s": 1, "the rest": 1}, "shares_of_the_lowest_empty_state_percent": {"C 2p": 53, "N 2p": 19, "O 2p": 12, "H 1s": 6, "the rest": 10}}, "structure": {"cell": {"a": 5.481, "b": 5.816, "c": 9.505, "alpha": 97.62, "beta": 97.68, "gamma": 115.65}, "sites": [["C", "1a", 0, 0, 0], ["C", "1a", 0.0047, 0.4074, 0.9325], ["C", "1a", 0.1747, 0.2993, 0.521], ["C", "1a", 0.2023, 0.0967, 0.5983], ["C", "1a", 0.378, 0.9857, 0.5371], ["C", "1a", 0.855, 0.1698, 0.9927], ["H", "1a", 0.0232, 0.9346, 0.8922], ["H", "1a", -0.0039, 0.9352, 0.5912], ["H", "1a", 0.0619, 0.3825, 0.5779], ["H", "1a", 0.0601, 0.2109, 0.4088], ["H", "1a", 0.2047, 0.1089, 0.0721], ["H", "1a", 0.1447, 0.8175, 0.3367], ["H", "1a", 0.351, 0.743, 0.9406], ["H", "1a", 0.37, 0.5685, 0.076], ["H", "1a", 0.3792, 0.453, 0.521], ["H", "1a", 0.4548, 0.7901, 0.3698], ["H", "1a", 0.8286, 0.2356, 0.1009], ["H", "1a", 0.8781, 0.8323, 0.0438], ["B", "1a", 0.5796, 0.1672, 0.7782], ["O", "1a", 0.342, 0.2057, 0.7452], ["O", "1a", 0.5854, 1.0194, 0.6333], ["O", "1a", 0.5921, 0.0389, 0.8955], ["O", "1a", 0.8554, 0.4157, 0.8187], ["N", "1a", 0.2543, 0.5883, 0.9884], ["N", "1a", 0.3316, 0.8695, 0.4032], ["Br", "1a", 0.6654, 0.5607, 0.2687]], "relaxed_in": "r²SCAN+rVV10", "starting_structure": "a measured one from the Crystallography Open Database"}, "ground_state": {"method": "r²SCAN+rVV10", "program": "our DFT code", "energy_above_hull_meV_per_atom": 152, "magnetic_order": "none"}, "notes_on_the_results": {"notes": ["What a shell has below the lowest energy that is counted, as in the 2s bands of N, O and F, is left out, so its count can be short. That limit may run through a band here, so the marks and centres of H 1s, B 2p and N 2p may depend on it.", "The remaining notes are on the crystal's structure and ground state.", "Its volume ends 6% smaller than in the measured structure from which it began. The calculation leaves out thermal and zero-point expansion."]}, "run_times": {"this_property": ["Our DFT code, r²SCAN+rVV10 single point with density of states (26 atoms, 75 k-points, 792-point k-mesh for the density of states): 96 s on 16 vCPUs (AMD EPYC)."]}}